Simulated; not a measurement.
{"formula": "C15H10Cl2O", "space_group": "P-1", "property": "self-trapping of a carrier as a small polaron", "of": {"carrier": "hole"}, "method": {"name": "r²SCAN+rVV10 supercell at one k-point, searched from several distortions in PBEsol, with the carrier's self-interaction avoided by taking its energy from an orbital of the distorted, neutral cell and its forces from a run with a twentieth of it", "program": "VASP 6.6.1, with our DFT code for the permittivities", "known_error": "In 34 cases in oxides and halides, of which only three were free holes, it agreed with measurement on whether a carrier traps itself."}, "notes": ["A starting distortion around a single atom was calculated for O and C, and for no other element.", "Only a few of the crystal's bonds and sites were distorted, so a trap elsewhere isn't ruled out.", "The remaining notes are on the crystal's structure and ground state.", "In a crystal of molecules, the gap in r²SCAN+rVV10 was typically 35 to 45% narrower than by G₀W₀ in our tests."], "values": {"trapping_energy_eV": 0.0}, "structure": {"cell": {"a": 5.83, "b": 7.149, "c": 14.552, "alpha": 102, "beta": 95.1, "gamma": 93.11}, "sites": [["C", "2i", -0.0008, 0.206, 0.4623], ["C", "2i", 0.0163, 0.0714, 0.2918], ["C", "2i", 0.0684, 0.6373, 0.3773], ["C", "2i", 0.0838, 0.0309, 0.7951], ["C", "2i", 0.1025, 0.519, 0.2084], ["C", "2i", 0.114, 0.903, 0.6309], ["C", "2i", 0.152, 0.7069, 0.4679], ["C", "2i", 0.1977, 0.5436, 0.3025], ["C", "2i", 0.2217, 0.4368, 0.1338], ["C", "2i", 0.3099, 0.1116, 0.8071], ["C", "2i", 0.3416, 0.9827, 0.642], ["C", "2i", 0.4161, 0.477, 0.3202], ["C", "2i", 0.4365, 0.0878, 0.7297], ["C", "2i", 0.4381, 0.3744, 0.1539], ["C", "2i", 0.465, 0.6089, 0.7535], ["H", "2i", 0.0666, 0.4318, 0.8063], ["H", "2i", 0.1118, 0.3432, 0.6426], ["H", "2i", 0.1476, 0.4189, 0.0614], ["H", "2i", 0.1921, 0.134, 0.3009], ["H", "2i", 0.3332, 0.7016, 0.491], ["H", "2i", 0.2988, 0.664, 0.7401], ["H", "2i", 0.3849, 0.1904, 0.8759], ["H", "2i", 0.3884, 0.8485, 0.2614], ["H", "2i", 0.445, 0.9654, 0.583], ["H", "2i", 0.4928, 0.4909, 0.3922], ["O", "2i", 0.2112, 0.222, 0.4779], ["Cl", "2i", 0.0729, 0.9393, 0.1074], ["Cl", "2i", 0.4094, 0.7295, 0.9381]], "relaxed_in": "r²SCAN+rVV10", "starting_structure": "a measured one from the Crystallography Open Database"}, "ground_state": {"method": "r²SCAN+rVV10", "program": "our DFT code", "energy_above_hull_meV_per_atom": 218, "magnetic_order": "none"}, "notes_on_the_results": {"notes": ["The supercell has 112 atoms, and its images lie 9.0 Å apart. In that cell, at one mean-value k-point, away from Γ, VASP relaxed six starting distortions with PBEsol, and then with r²SCAN+rVV10 the lowest that stayed localised and the likeliest that didn't. In r²SCAN+rVV10, at that k-point, the undistorted cell's highest filled orbital is 70% on C, 17% on O and 13% on Cl, counting only what lies within spheres about the atoms.", "No self-trapped hole was found. PBEsol kept the hole on a single O (one with 1 C neighbour), but in r²SCAN+rVV10 it spread too far to count as localised. So the trapping energy is given as 0. A large polaron, wider than the cell, isn't ruled out."]}, "run_times": {"this_property": ["Our DFT code, r²SCAN single point, 2 runs (56 atoms): 6 s (24 k-points) and 15 s (72 k-points) on 16 vCPUs (AMD EPYC).", "Our DFT code, r²SCAN single point with band energies, 2 runs (56 atoms, 24 k-points): 8 s (bands at 22 k-points) and 24 s (bands at 54 k-points) on 16 vCPUs.", "Our DFT code, r²SCAN DFPT Γ-point phonons, permittivity and Born charges with their ground state (56 atoms, 32 k-points, further k-points of its own for the field's response): 6.3 min on 16 vCPUs (Intel Xeon).", "pydefect, finite-size charge corrections, 4 runs: 4 to 6 s each on 4 vCPUs (Intel Xeon), summing to 20 s."]}}